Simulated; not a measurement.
{"material": "amorphous Hf₅₁Y₂₈Al₂₁ oxynitride with 47% N", "nominal_atomic_percent": {"Al": 8.67, "Hf": 21.07, "N": 27.59, "O": 31.11, "Y": 11.57}, "how_its_cells_were_made": "The learned potential PET-MAD-S 1.6 cooled 6 melts of about 100 atoms (starting temperature 4400 to 4500 K) at 98 to 99 K/ps, with its pressure corrected to DFT's, to 45% of their starting temperature, and then to 300 K in a few ps. VASP, in r²SCAN+rVV10 without spin, then relaxed each glass's atoms and volume at 0 K. Springs kept the hot anions from pairing. So fast a quench leaves more disorder than a real glass has, and the composition may really crystallise or unmix.", "cell": "Number 5 of 6. One cell's values scatter about the glass's.", "atoms_in_the_cell": {"Al": 9, "Hf": 20, "N": 27, "O": 31, "Y": 12}, "structure": {"method": "A learned potential's quench, last relaxed in r²SCAN+rVV10 by our DFT code.", "cubic_cell_side_angstrom": 10.973, "positions_angstrom": {"Al": [[2.38, 1.35, 2.41], [6.43, 10.41, 2.06], [8.24, 8.24, 6.43], [0.9, 5.07, 8.44], [9.99, 1.35, 4.0], [9.32, 4.08, 4.82], [7.69, 8.42, 4.04], [5.25, 8.33, 6.22], [3.81, 7.04, 9.2]], "Hf": [[4.08, 10.43, 8.04], [10.1, 7.9, 8.78], [9.05, 5.45, 2.18], [3.76, 4.11, 9.67], [3.79, 4.47, 2.06], [2.77, 7.13, 3.63], [10.52, 6.75, 5.64], [10.17, 10.31, 6.2], [9.33, 4.54, 10.25], [8.59, 8.28, 0.83], [7.11, 2.71, 2.63], [0.72, 4.24, 3.18], [6.5, 4.83, 10.94], [1.2, 1.7, 8.75], [7.1, 0.36, 5.47], [1.1, 3.18, 0.26], [5.39, 2.84, 5.83], [1.28, 10.33, 10.74], [1.83, 1.3, 5.74], [6.34, 2.31, 8.95]], "N": [[6.83, 1.87, 6.97], [6.87, 10.0, 3.78], [7.62, 4.25, 9.14], [0.13, 0.87, 7.14], [7.93, 4.34, 3.68], [2.53, 5.05, 3.72], [2.81, 10.68, 6.41], [2.67, 2.45, 10.09], [5.36, 3.19, 10.63], [8.13, 1.25, 9.47], [10.9, 4.77, 1.34], [8.38, 3.68, 0.89], [5.32, 0.43, 9.31], [4.3, 8.34, 7.89], [10.3, 5.48, 4.08], [9.07, 6.86, 7.28], [8.34, 9.95, 7.09], [5.15, 6.19, 10.23], [0.21, 1.05, 10.57], [2.55, 4.78, 0.55], [3.89, 8.18, 4.96], [6.11, 1.73, 4.22], [2.71, 5.65, 8.55], [6.79, 7.54, 5.57], [0.04, 3.55, 9.32], [5.42, 4.84, 5.71], [9.4, 8.5, 4.86]], "O": [[3.45, 2.56, 5.43], [8.36, 6.22, 0.26], [2.52, 0.6, 3.91], [5.87, 4.44, 2.05], [8.9, 1.65, 2.73], [1.79, 2.94, 7.21], [0.98, 2.39, 2.21], [4.67, 10.13, 2.02], [10.71, 2.89, 4.53], [4.65, 3.38, 7.92], [10.18, 7.35, 1.79], [0.18, 8.75, 7.26], [0.84, 5.66, 6.74], [5.51, 10.18, 6.34], [6.67, 1.03, 1.32], [9.53, 9.96, 1.49], [9.0, 1.02, 5.43], [1.13, 7.78, 4.79], [0.24, 8.63, 10.39], [6.76, 9.19, 0.75], [4.42, 6.6, 2.47], [2.42, 0.13, 1.17], [1.88, 8.12, 2.16], [10.83, 6.16, 9.51], [8.58, 8.62, 9.8], [3.0, 8.01, 10.51], [0.06, 10.94, 4.33], [3.71, 2.45, 2.09], [7.68, 7.24, 2.68], [8.91, 4.08, 6.48], [2.33, 10.75, 9.14]], "Y": [[9.06, 1.15, 0.54], [7.3, 10.27, 9.06], [7.29, 5.36, 7.2], [4.31, 10.42, 4.28], [2.28, 8.44, 6.61], [9.12, 2.16, 7.57], [4.69, 8.09, 0.88], [1.12, 6.77, 0.47], [10.91, 8.99, 3.09], [4.42, 1.16, 0.31], [6.16, 5.85, 3.92], [3.02, 4.57, 6.37]]}}, "density": {"method": "The volume that VASP's r²SCAN+rVV10 gave after the learned potential's quench.", "known_error": "It was 4% from the measured density (root mean square) in 45 oxide glasses and dense films.", "g_per_cm3": 7.23}, "thermal_conductivity": {"method": "Calculated by the harmonic theory of Allen and Feldman, in r²SCAN+rVV10 without spin, by our plane-wave PAW DFT code. That relaxed the cell's atoms again at its volume, to 0.003 eV/Å, and found its force constants by perturbation theory, at 500 eV and Γ. They were interpolated to 4×4×4 wavevectors, with the long-ranged forces of the Born charges. A mode's diffusivity sums its couplings to the others by the heat flux, and we gave that sum's delta function a Gaussian's standard deviation of 1.2 meV, which is four spacings of the lower half of the modes. The modes have Bose–Einstein statistics, and the structure is frozen at every temperature. Anharmonicity, the long free paths of sound waves, any electrons' heat and a film's interfaces are left out.", "known_error": "It usually reads low, and it failed its check on films. For about 55 bulk oxide glasses at room temperature, it gave a median 0.8 of the measured value, and 0.65 to 1.1 for eight in ten. About a quarter of those were measured as diffusivities, which we multiplied by our own heat capacities. For 19 oxide and nitride films the median was 0.8 too, but that range was 0.5 to 1.6, and it predicted the changes between one laboratory's films no better than assuming none. In–Zn and In–Ga–Zn oxides read 0.45 to 0.75, and no oxide of Hf or Zr could be checked. Other temperatures are nearly unchecked, and the cold values can be much lower still, as Si₃N₄'s was at 100 K.", "at_300_k_w_per_m_k": 0.733, "along_x_y_and_z_at_300_k_w_per_m_k": [0.77, 0.703, 0.727], "by_temperature_w_per_m_k": {"100 K": 0.362, "150 K": 0.497, "200 K": 0.601, "250 K": 0.677, "300 K": 0.733, "400 K": 0.804, "500 K": 0.844, "600 K": 0.869}}, "dielectric_response": {"method": "Perturbation theory in r²SCAN+rVV10 by our DFT code, on a shifted 2×2×2 mesh, with the ions' part from the harmonic modes at Γ. One soft mode can dominate that part in a cell.", "known_error": "These weren't themselves checked against measurements. In 356 oxide cells both constants were a median 2% above those of a method in VASP, whose static constant erred by about 25% against measured oxides. That one was 1.6 to 1.8 times too high for five of nine films with much La or Zr, and only 0.4 to 0.6 of the four highest measured constants, those of Nb₂O₅, SrTa₂O₆, LaLuO₃ and a bismuth borate.", "electronic_dielectric_constant": 5.18, "static_dielectric_constant": 20.4, "mean_born_charges_e": {"Al": 2.71, "Hf": 4.55, "N": -3.09, "O": -2.5, "Y": 3.79}}, "run_times": ["r²SCAN+rVV10 relaxation, perturbation theory with a field and Allen–Feldman sums in our DFT code (99 atoms): 701 s on 16 vCPUs (AMD EPYC)."]}